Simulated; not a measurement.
{"formula": "SrH2", "space_group": "Pnma", "property": "lattice thermal conductivity", "of": {"temperature_K": 600}, "method": {"name": "the phonons' Boltzmann equation with three-phonon, four-phonon and isotope scattering, and wave-like tunnelling between branches, on forces from r²SCAN", "program": "The DFT code, phono3py 4.13 and FourPhonon 1.3, with our own scripts for the force constants", "known_error": "In our tests near 300 K, some in PBEsol, crystals that were too anharmonic for this method or had imaginary modes came out at 0.3 to 4 times the measured value."}, "notes": ["Wavevectors q are in the reciprocal axes of the conventional cell.", "The remaining notes are on the crystal's structure and ground state.", "The gap in r²SCAN is typically 20 to 30% too narrow, by our tests."], "caution": "Some of these results are doubtful; see the notes after them.", "values": {"conductivity_W_per_m_K": null}, "structure": {"cell": {"a": 6.347, "b": 3.842, "c": 7.301}, "sites": [["Sr", "4c", 0.2393, 0.25, 0.1119], ["H", "4c", 0.3551, 0.25, 0.4281], ["H", "4c", 0.473, 0.25, 0.8224]], "relaxed_in": "r²SCAN", "starting_structure": "a measured one, of the deuterated compound, from the Crystallography Open Database"}, "ground_state": {"method": "r²SCAN", "program": "dft", "energy_above_hull_meV_per_atom": 0, "magnetic_order": "none"}, "notes_on_the_results": {"notes": ["The conductivity isn't settled, since at 600 K the calculated widths of its phonons are on average 8.8% of their frequencies, and we trust this perturbation theory only up to 8%. The fitted force constants give no imaginary phonon.", "The solution itself came to 3.32 W/(m K), as a mean over directions. That and the figures below may be far off, and count as no values. In our tests, crystals that were too anharmonic mostly came out at 0.4 to 0.9 times their measured conductivities, but CuI at 4 times. The force constants were fitted to the forces in 118 randomly displaced supercells, with Born charges found by perturbation theory with r²SCAN.", "By direction, the solution came to 3.24 W/(m K) along a, 3.47 along b and 3.25 along c.", "The heat capacity is 2.30 MJ/(m³ K). In displacements as large as classical thermal motion's, the cubic forces are 28% of the harmonic ones. The strongest bonds set that figure, which says little of a loosely held atom. Over all the modes, most of which carry little heat, the phonons' widths are on average 8.8% of their frequencies. Four-phonon collisions make 15% of the scattering of those that carry the heat.", "Half of the heat is carried by phonons below 73 cm⁻¹, and nine tenths below 137, in a spectrum that reaches 1117 and whose widest gap runs from 173 to 549. Half is carried by free paths of over 8.3 nm, in modes that hold 3.0% of the heat capacity. Half is carried by phonons that are faster than 2.3 km/s, and half by those that live longer than 4.1 ps. These medians follow whichever modes still carry the heat, so more scattering can raise them.", "By frequency, 21% of the heat is carried below 40 cm⁻¹, and from there, in steps of 20 cm⁻¹, the shares are 18, 15, 12, 14, 10 and 5%, with 4% above 160. By branch, counted from the lowest at each wavevector, the first 6 carry 15, 21, 23, 5, 4 and 5%, and the other 30 together 27%.", "These are the 8 modes with the largest shares of the heat on this mesh of 637 wavevectors, each with its number of equivalent wavevectors, its frequency, speed and lifetime, and their joint share: branch 3 at q = (0, 0, 1/7), ×2, 32 cm⁻¹, 4.8 km/s, 27 ps, 2.8%; branch 3 at q = (1/7, 0, 0), ×2, 34 cm⁻¹, 4.4 km/s, 24 ps, 2.6%; branch 3 at q = (1/7, 0, 1/7), ×4, 47 cm⁻¹, 4.5 km/s, 13 ps, 2.2%; branch 3 at q = (0, 1/13, 0), ×2, 32 cm⁻¹, 4.6 km/s, 20 ps, 2.0%; branch 2 at q = (1/7, 1/13, 0), ×4, 29 cm⁻¹, 2.7 km/s, 26 ps, 1.6%; branch 3 at q = (1/7, 1/13, 1/7), ×8, 55 cm⁻¹, 4.3 km/s, 5.7 ps, 1.6%; branch 2 at q = (1/7, 0, 1/7), ×4, 28 cm⁻¹, 2.8 km/s, 24 ps, 1.6%; branch 3 at q = (1/7, 1/13, 0), ×4, 46 cm⁻¹, 4.4 km/s, 8.0 ps, 1.3%. The modes nearest Γ also stand for the longer waves that the mesh misses, so their shares, and those of the lowest frequencies, depend on the mesh. The four-phonon rates are sampled at random, so the lifetime and share of a mode that is scattered mostly that way can be far off.", "It would be 18% higher without four-phonon scattering, the same with one isotope of each element, and 2% lower by relaxation times, which treat every collision as resisting the flow. Tunnelling between modes gives 14% of it, or 0.47 W/(m K), which is left out of the shares of the heat above. Our own correction for the longest sound waves, which phono3py's mesh samples poorly, gives 8% of the conductivity. In grains of 100 nm, whose walls scatter every phonon, it is 2.84 W/(m K), or 86% as much. Of the heat in those grains, tunnelling aside, half is carried below 85 cm⁻¹ and nine tenths below 144, and the lowest three branches carry 52%. With the bulk crystal's tunnelling, the conductivity within such a grain is 2.71 W/(m K) along a, 3.07 along b and 2.74 along c. Tunnelling isn't calculated again for the mean values without four-phonon scattering, with one isotope of each element and in grains, but is held at 0.47 W/(m K).", "By the fitted force constants, the lowest optical mode at Γ is 78 cm⁻¹, moving the atoms mostly along b, with 99% of its kinetic energy on Sr; and the lowest mode of the waves that double the cell, at q = (0, 0, 1/2), is 55 cm⁻¹, moving the atoms mostly along b, with 98% of its kinetic energy on Sr.", "At 600 K its phonons are strongly damped. Heat then also shifts their frequencies, which is left out, and can change the value by a third or more. Hydrogen's zero-point motion is large, and its effect on the force constants is left out. In our test, r²SCAN gave LiH 1.5 times its measured conductivity, and NaH 3 times a pressed pellet's.", "A separate calculation of its harmonic spectrum, by frozen waves, found no imaginary mode at its own wavevectors."]}, "run_times": {"this_property": ["Drawing of randomly displaced supercells: 2 s on 4 vCPUs (Intel Xeon).", "r²SCAN single point, 110 runs: from 5 s (36 atoms, 18 k-points) to 24 s (60 atoms, 3×3×3 k-mesh) on 16 vCPUs, summing to 19 min.", "r²SCAN single point, 12 runs (36 atoms, 12 k-points): 12 to 15 s each on 4 vCPUs (AMD EPYC), summing to 2.7 min.", "r²SCAN DFPT permittivity and Born charges with their ground state (12 atoms, 54 k-points, further k-points of its own for the field's response): 6 s on 16 vCPUs (AMD EPYC).", "phono3py and FourPhonon, phonon Boltzmann transport with three-phonon scattering and randomly sampled four-phonon processes, after a fit of force constants to given forces (12 atoms, 637 three-phonon q-points): 2.4 min on 16 vCPUs (AMD EPYC).", "Together these used 5.9 vCPU-hours."]}}